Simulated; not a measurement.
{"formula": "Cu4CdZnSn2S8", "space_group": "P-42m", "property": "point defect", "of": {"defect": "Al on Sn's site", "site": ["Sn", "1c", 0, 0, 0.5]}, "method": {"name": "HSE06 supercell at one k-point, with the atoms held where r²SCAN left them after a search in PBEsol, and corrected for its size", "program": "VASP 6.6.1, with our DFT code for the band gap and the permittivities, and pydefect 0.10.1 for the correction"}, "notes": ["Only the nearest neighbours are listed, so longer bonds may be left out.", "A shallow level's depth isn't the hybrid's own, since the model takes its mass and permittivity from the study in r²SCAN.", "The remaining notes are on the crystal's structure and ground state.", "r²SCAN puts Cu's and Ag's filled d levels too high, so such a compound's gap is typically 0.6 to 1.1 eV too narrow, and can close."], "caution": "Some of these results are doubtful; see the notes after them.", "structure": {"cell": {"a": 5.488, "c": 10.894}, "sites": [["Cu", "4m", 0, 0.5, 0.256], ["Cd", "1a", 0, 0, 0], ["Zn", "1b", 0.5, 0.5, 0.5], ["Sn", "1c", 0, 0, 0.5], ["Sn", "1d", 0.5, 0.5, 0], ["S", "4n", 0.2569, 0.2569, 0.142], ["S", "4n", 0.2558, 0.2558, 0.6303]], "relaxed_in": "r²SCAN", "starting_structure": "a calculated one from the Materials Project"}, "values": {"host_band_gap_eV": 1.14, "stable_charges": [0, -1], "transition_levels": [{"charges": "0/-1", "above_valence_band_eV": 0.06, "below_conduction_band_eV": 1.07, "kind": "shallow acceptor"}]}, "ground_state": {"method": "r²SCAN", "program": "our DFT code", "energy_above_hull_meV_per_atom": 10, "magnetic_order": "none"}, "notes_on_the_results": {"notes": ["Charges from +1 to −1 were calculated, in a supercell of 64 atoms whose images lie 11.0 Å apart. There, at one mean-value k-point, away from Γ, VASP relaxed nine defect structures with PBEsol, and then, with r²SCAN, the best at each charge that the defect held. A relaxation stops, often at its first step in the second functional, once it is predicted to gain under 4 meV more in the first or 8 meV in the second, and that gain is counted. One that runs out of steps may have up to 50 meV left. The size correction (after Kumagai and Oba) uses a static permittivity of 11.0 to 11.5 by axis, from our DFT code's perturbation theory with r²SCAN. That functional gives this crystal a direct gap of only 0.31 eV, so the permittivity is a rough one, from a coarse k-mesh that avoids the points of high symmetry. Of two sites it is on the one that is lowest at a charge of −1, by 0.01 eV in PBEsol. Its other charges were started only there, and on another site its levels may differ.", "VASP then ran HSE06 on two of the defect's structures and on the perfect cell, with the atoms held. Those are the states that were stable in r²SCAN or might become so, and the hybrid hasn't tested any other charge. The valence-band top is the perfect cell's highest level, moved by r²SCAN's step from its k-point to the true top, and the gap of 1.1 eV is HSE06's by our DFT code. These values leave out spin–orbit coupling, which narrows the ground state's gap by 0.02 eV.", "As the Fermi level rises through the gap, the defect's charge goes from 0 to −1. (0/−1) is shallow: no deeper state of its hole was found, and a hydrogen-like model with a calculated band mass of 0.61 free-electron masses binds it by roughly 0.064 eV. No positive state was found to be stable in the gap.", "Counting from the valence-band top, the study from r²SCAN's energies, in the same gap, has (0/−1) shallow, about 0.064 eV from the valence-band top by a hydrogen-like model.", "At a charge of −1, it has 4 S at 2.28 Å, where Sn had 4 S at 2.44 Å.", "In HSE06 some of the charge is in a band at a charge of 0, so that state is left out.", "These further numbers aren't settled. A state at a charge of 0 isn't counted, since some of the charge is in a band. If it is counted, then by HSE06's own states, at 0 and −1, (0/−1) lies 0.18 eV above the valence-band top. The energy of so spread a hole depends on the cell. At its one k-point, the perfect crystal's highest filled level lies 0.11 eV below the valence-band top, and the hole gains up to 0.10 eV by exchange with itself."], "on_the_method": {"known_error": "Only two deep acceptors' levels were checked, which were 0.06 and 0.13 eV deeper than measured."}}, "run_times": {"this_property": ["Our DFT code, r²SCAN single point (16 atoms, 36 k-points): 11 s on 4 vCPUs (Intel Xeon).", "Our DFT code, HSE06 single point with band energies (16 atoms, 75 k-points, bands at 4 k-points): 4.2 min on 16 vCPUs (Intel Xeon).", "Our DFT code, r²SCAN single point with band energies (16 atoms, 64 k-points, bands at 4 k-points): 12 s on 4 vCPUs (Intel Xeon).", "Our DFT code, r²SCAN DFPT permittivity and Born charges with their ground state (16 atoms, 32 k-points): 3.0 min on 16 vCPUs (Intel Xeon).", "Our DFT code, r²SCAN DFPT Γ-point phonons with their ground state (16 atoms, 32 k-points): 17 min on 16 vCPUs (Intel Xeon).", "pydefect, finite-size charge corrections, 9 runs: 3 to 4 s each on 4 vCPUs (AMD EPYC), summing to 32 s.", "Its runs, timed or not, include those on the perfect crystal, and the semilocal search for the defect's structures."]}}